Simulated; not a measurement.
{"formula": "Zr3Pd2ZnAl3", "space_group": "P-62m", "property": "orbital make-up of the electronic states", "method": {"name": "r²SCAN, with Löwdin's projections of the states", "program": "our DFT code", "known_error": "In our tests on 61 crystals, our DFT code and VASP agreed within 0.05 eV on a centre and 1 point on a share nine times in ten, but another choice of orbitals often changes a share by 10 to 60% of itself, and typically moves a centre by 0.1 eV, or by 0.3 for an early metal's d and 0.7 for a metal's p."}, "notes": ["Our DFT code projects the states on free atoms' orbitals, made orthogonal by Löwdin's method, and our own script averages over energy, so counts and shares are approximate.", "A shell's centre is the mean energy of the middle 80% of its filled states, over all its element's atoms, and its marks are the means around their 10% and 90% points. Its count includes its share of the bonds, so a formally empty shell has one too.", "In our tests against measurement (in arXiv:1505.05245 and arXiv:2007.11150), r²SCAN put the d states of Zn and Cd 1.6 to 3.2 eV too high.", "Energies are from the Fermi level, and states are counted down to −12 eV, or −17 for Zr 4d, Zn 3d and Al 3p. A shell may have gaps between its marks, so its centre is a mean and needn't be a level. Weight in a distant band can pull a mark far out, and the centre too.", "Densities of states are of both spins, and are converged to about 5%, except beside narrow peaks and in dips. Those at the Fermi level are averaged over about 0.1 eV, so beside a steep edge they take in its tail.", "The rest of the states lies in shells that aren't named, such as most elements' outer s, or in no orbital, as between the atoms. Most metals' empty p shells aren't projected on, so their neighbours' counts and shares take in part of that weight."], "structure": {"cell": {"a": 7.348, "c": 3.388}, "sites": [["Zr", "3f", 0.3851, 0, 0], ["Pd", "2d", "1/3", "2/3", 0.5], ["Zn", "1a", 0, 0, 0], ["Al", "3g", 0.7283, 0, 0.5]], "relaxed_in": "r²SCAN", "starting_structure": "a calculated one from the Alexandria database"}, "values": {"filled_shells": {"Zr 4d": {"electrons_per_atom": 3.1, "centre_eV": -2.43, "lower_mark_eV": -5.4, "upper_mark_eV": -0.3}, "Pd 4d": {"electrons_per_atom": 9.2, "centre_eV": -4.09, "lower_mark_eV": -5.0, "upper_mark_eV": -2.6}, "Zn 3d": {"electrons_per_atom": 9.9, "centre_eV": -8.09, "lower_mark_eV": -8.2, "upper_mark_eV": -7.8}, "Al 3p": {"electrons_per_atom": 2.5, "centre_eV": -3.07, "lower_mark_eV": -6.6, "upper_mark_eV": -0.9}}, "states_at_the_fermi_level_per_eV_per_atom": 0.58, "mean_states_per_eV_per_atom_in_ranges_from_the_fermi_level": {"−1.5 to 0 eV": 0.51, "−0.3 to 0 eV": 0.52, "0 to 0.3 eV": 0.71, "0 to 1.5 eV": 0.72}, "shares_at_the_fermi_level_percent": {"Zr 4d": 65, "Al 3p": 13, "Pd 4d": 11, "the rest": 12}, "states_at_the_fermi_level_per_eV_per_atom_of_its_element": {"Zr 4d": 1.13, "Pd 4d": 0.29, "Zn 3d": 0.021, "Al 3p": 0.22}}, "ground_state": {"method": "r²SCAN", "program": "our DFT code", "energy_above_hull_meV_per_atom": 95, "magnetic_order": "none"}, "notes_on_the_results": {"notes": ["Within 1.5 eV of the Fermi level the density of states, per eV and atom and averaged over about 0.1 eV, is highest (1.11) at +1.15 eV. Within 1.5 eV of the Fermi level it is lowest (0.24) at −0.70 eV."]}, "run_times": {"this_property": ["Our DFT code, r²SCAN single point with density of states (9 atoms, 396 k-points, 2,299-point k-mesh for the density of states): 19 s on 16 vCPUs (AMD EPYC)."]}}